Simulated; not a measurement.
{"formula": "Rb3CaPb2F9", "space_group": "P-3m1", "property": "band gap", "method": {"name": "HSE06, without phonons or spin–orbit coupling, but for the values that name the coupling", "program": "dft", "known_error": "In our tests on ten halides of Tl or Pb, HSE06 without spin–orbit coupling missed the measured gap by 0.3 eV on average, either way."}, "notes": ["The change that spin–orbit coupling makes to the gap is from HSE06 made self-consistent with it.", "In our tests on five halides of Tl or Pb, HSE06's gap with the coupling was 0.4 to 1.0 eV narrower than the measured one."], "values": {"band_gap_eV": 5.27, "gap_type": "direct", "valence_top_at": "Γ", "conduction_bottom_at": "Γ", "least_direct_gap_eV": 5.27, "band_gap_with_spin_orbit_eV": 4.47, "least_direct_gap_with_spin_orbit_eV": 4.47}, "structure": {"cell": {"a": 6.623, "c": 8.091}, "sites": [["Rb", "1a", 0, 0, 0], ["Rb", "2d", "1/3", "2/3", 0.3302], ["Ca", "1b", 0, 0, 0.5], ["Pb", "2d", "1/3", "2/3", 0.8217], ["F", "3e", 0.5, 0, 0], ["F", "6i", 0.158, 0.842, 0.6589]], "relaxed_in": "r²SCAN", "starting_structure": "a calculated one from the Alexandria database"}, "ground_state": {"method": "r²SCAN", "program": "dft", "energy_above_hull_meV_per_atom": 48, "band_gap_eV": 4.55, "band_gap_with_spin_orbit_eV": 3.72, "magnetic_order": "none"}, "run_times": {"this_property": ["HSE06 single point with band energies (15 atoms, 18 k-points, bands at 3 k-points): 20 s on 16 vCPUs (Intel Xeon).", "HSE06 single point (15 atoms, 18 k-points): 13 s on 16 vCPUs (Intel Xeon).", "HSE06+SOC single point (15 atoms, 18 k-points): 41 s on 16 vCPUs (Intel Xeon).", "Together these used 20 vCPU-minutes."]}}